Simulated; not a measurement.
{"formula": "LiAgF2", "space_group": "C2/m", "property": "orbital make-up of the electronic states", "method": {"name": "r²SCAN, with Löwdin's projections of the states", "program": "our DFT code", "known_error": "In our tests on 61 crystals, our DFT code and VASP agreed within 0.05 eV on a centre and 1 point on a share nine times in ten, but another choice of orbitals often changes a share by 10 to 60% of itself, and typically moves a centre by 0.1 eV, or by 0.3 for an early metal's d and 0.7 for a metal's p."}, "notes": ["Our DFT code projects the states on free atoms' orbitals, made orthogonal by Löwdin's method, and our own script averages over energy, so counts and shares are approximate.", "A shell's centre is the mean energy of the middle 80% of its filled states, over all its element's atoms, and its marks are the means around their 10% and 90% points. Its count includes its share of the bonds, so a formally empty shell has one too.", "What a shell has below the lowest energy that is counted, as in the 2s bands of N, O and F, is left out, so its count can be short.", "Energies are from the valence-band top, and states are counted down to −12 eV. A shell may have gaps between its marks, so its centre is a mean and needn't be a level. Weight in a distant band can pull a mark far out, and the centre too.", "The shares of the highest filled and the lowest empty state are means over any states that are degenerate with them. Those within 0.3 eV can differ, since a flatter band nearby can outweigh that state.", "The remaining notes are on the crystal's structure and ground state.", "r²SCAN puts Cu's and Ag's filled d levels too high, so such a compound's gap is typically 1 to 2 eV too narrow, and can close."], "caution": "Some of these results are doubtful; see the notes after them.", "values": {"filled_shells": {"Ag 4d": {"electrons_per_atom": 9.8, "centre_eV": -2.35, "lower_mark_eV": -4.3, "upper_mark_eV": -0.9}, "F 2p": {"electrons_per_atom": 5.7, "centre_eV": -3.3, "lower_mark_eV": -4.8, "upper_mark_eV": -1.5}}, "shares_within_0.3_eV_of_the_valence_band_top_percent": {"Ag 4d": 65, "F 2p": 30, "the rest": 4}, "shares_within_0.3_eV_of_the_conduction_band_bottom_percent": {"Ag 4d": 21, "F 2p": 21, "the rest": 58}, "shares_of_the_highest_filled_state_percent": {"Ag 4d": 65, "F 2p": 32, "the rest": 3}, "shares_of_the_lowest_empty_state_percent": {"Ag 4d": 23, "F 2p": 18, "the rest": 58}}, "structure": {"cell": {"a": 5.1, "b": 2.966, "c": 5.986, "beta": 88.4}, "sites": [["Li", "2a", 0, 0, 0], ["Ag", "2d", 0, 0.5, 0.5], ["F", "4i", 0.3283, 0, 0.1804]], "relaxed_in": "r²SCAN", "starting_structure": "a calculated one from the Alexandria database"}, "ground_state": {"method": "r²SCAN", "program": "our DFT code", "energy_above_hull_meV_per_atom": 22, "magnetic_order": "none"}, "notes_on_the_results": {"notes": ["The rest of the states lies in shells that aren't named, such as most elements' outer s, or in no orbital, as between the atoms. At the conduction-band bottom it is so large that the named shells are a poor description. Most metals' empty p shells aren't projected on, so their neighbours' counts and shares take in part of that weight."]}, "run_times": {"this_property": ["Our DFT code, r²SCAN single point with density of states (4 atoms, 500 k-points, 4,840-point k-mesh for the density of states): 5 s on 16 vCPUs (AMD EPYC)."]}}